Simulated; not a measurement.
{"fragment": "SiH2I2", "formula": "SiH2I2", "covered_by": "PF3*, 2 in the cell, or 1.7 a nm²", "face": "NiSi₂(111)", "about": "Part of a network of reactions for the thermal atomic layer deposition of NiSi2 on itself. The slab was cut from the crystal at rev-vdW-DF2's lattice (a = 5.437 Å), and is 10.9 Å thick, with its lowest 50% of atoms held and Si outermost. In rev-vdW-DF2 it had the lowest surface energy of 18 endings of 9 low-index faces that aren't polar, each in its smallest cell, at chemical potentials midway between those of the film's equilibria with its two neighbouring solids. In rev-vdW-DF2's tests of this slab with Cl, CO and an adatom, a finer k-mesh than the energies' moved an energy of adsorption by up to 0.02 eV (2.5%), a wider cell (where the site was the same) by 0.009 eV (1.1%), and more held layers by 0.01 eV (1.2%), where the percentages are of those energies' mean size.", "method": "Plane-wave PAW DFT in our DFT code. rev-vdW-DF2 made the structures and vibrations, from starts that learned potentials proposed, and r²SCAN+rVV10, optB88-vdW and RPBE are single points on those structures. optB88-vdW is close kin to rev-vdW-DF2, so their agreement shows little. RPBE has no dispersion, so it binds large fragments too weakly, to the slab and to each other. A star marks what is adsorbed. Energies are electronic, with no zero-point energy unless they say so. PET-MAD ran with D3 dispersion. The slab is Ni36Si72, with its lowest 54 atoms held, in a cell of 1.15 nm² by 30 Å, with a dipole correction. Its k-mesh is 2×2 shifted for structures and 3×3 shifted for energies, which are extrapolated from a Gaussian smearing of 0.2 eV. Each energy had a search for lower electronic states. rev-vdW-DF2's also tested for a magnet, and the other methods have spin only where it found one. In a bond or a structure the slab's atoms are marked (s) and the layer's (l), and z is from the slab's highest atom under the layer alone. Atoms count as bonded within 1.22 times the sum of their covalent radii plus 0.1 Å, and hollows of different stacking aren't told apart. Wavenumbers are with the slab held still, so by the reduced mass the stretch of a bond to one of its atoms is too low, by up to about half where that atom is much the lighter. The layer is held still too, so the stretch of a heavy atom's bond to one of its light atoms can be several times too low. The layer's copies are spectators, and whatever the equation names is added to them. Every structure has that same count, which stay whole on the slab but are arranged anew, and its energy is taken against the layer alone, as its own search arranged it, which needn't be the lowest way. What is added can squeeze the spectators into the rest of a small cell, which can cost more than on a wide face at this coverage. Only a metal atom that is added, bare or in a complex, may bond to spectators, and not if one of its ligands is their like. Any other bond to one counts as another species, and so as another step. Whether such a layer would form, or last at a process's temperature, isn't tested here.", "the_layer_alone_in_rev-vdW-DF2": {"copies_by_their_bonds": {"P to 1 Si": 2}}, "known_errors": ["Against 9 binding energies of H, O and small molecules on Ru, Rh and Ir, derived from measurements, the mean absolute error was 0.33 eV (29% of the mean size) in rev-vdW-DF2, 0.49 (43%) in r²SCAN+rVV10, 0.33 (29%) in optB88-vdW and 0.29 (25%) in RPBE. In rev-vdW-DF2, all of them were too strong. RPBE's error is mostly that of NH₃ and two alkanes, which it binds too weakly or not at all. In rev-vdW-DF2, 7 differences between them of over 0.2 eV (0.61 on average) were 25% off, and 100% had the right sign. So rev-vdW-DF2 missed our pass mark (0.2 eV and 25%, with differences under 50% off and 85% right in sign). Trends between faces are barely tested. No measured case had a halogen, a precursor or a large ligand, or was on Mo or a compound.", "That check is of clean faces. Among spectators only two values were checked, water's binding among O on Ru and CO's barrier to burning among O on Rh (with 0.44 of a layer, against the measured 0.5), and the mean absolute error was 0.18 eV (20% of the mean size) in rev-vdW-DF2, 0.33 (37%) in r²SCAN+rVV10, 0.18 (21%) in optB88-vdW and 0.27 (30%) in RPBE. These are too few for a pass.", "A lower arrangement may exist. A fragment that is no step's reactant has seldom had such a start.", "Of 161 random states and tops on covered faces, a search twice as long from another seed found one lower by over 0.1 eV for 29 (18%), by 1.12 eV at most, and only a higher one for 25. It found one for 1 of the 2 that had none.", "In 14 random cases with no spin in the narrower cells, VASP's r²SCAN+rVV10 gave the saddles' heights over their two ends within 0.008 eV of this program's on average (1.0% of their mean size), and 0.04 eV at worst."], "search": "The learned potential PET-MAD relaxed 56 starts, and then 32 changes to the lowest. The starts brought the free molecule down onto the layer or into a hole in it, or took its poses from the clean face, so a lower form may lie behind a barrier. Another learned potential relaxed the lowest again. DFT relaxed 4 of the proposed structures.", "reaction": "SiH2I2(g) → SiH2I2*", "its_energy_eV": {"covered": {"rev-vdW-DF2": -0.6, "r²SCAN+rVV10": -0.58, "optB88-vdW": -0.75, "RPBE": 0.26, "range": "1.01 eV, 184% of their mean size (0.17 eV without RPBE)", "signs": "differ, but only by RPBE's"}, "clean": {"rev-vdW-DF2": -0.54, "r²SCAN+rVV10": -0.54, "optB88-vdW": -0.65, "RPBE": 0.25}}, "rise_from_the_clean_face_eV": {"rev-vdW-DF2": -0.05, "r²SCAN+rVV10": -0.04, "optB88-vdW": -0.1, "RPBE": 0.01, "range": "0.11 eV, of values near zero (0.06 eV without RPBE)", "signs": "too near zero to tell"}, "in_rev-vdW-DF2": {"bonded": "it lies clear of the slab", "bonded_on_the_clean_face": "no bond to the slab", "bonds_to_the_slab_Å": "none, and the nearest contact is 3.10 Å", "own_bonds_Å": {"I1–Si2": 2.46, "Si2–H3": 1.49, "Si2–H4": 1.49, "Si2–I5": 2.46}, "bader_charge_e": 0.0, "bader_charges_e": {"I1": -0.5, "Si2": 2.26, "H3": -0.62, "H4": -0.63, "I5": -0.5}, "work_function_eV": {"the_layer_alone": 4.33, "with_it": 4.3}, "wavenumbers_cm-1": "10 12 18 27 27 71 83 309 366 462 622 739 875 2143 2180", "to_the_nearest_spectators_Å": ["I5–F(l) 3.95", "I1–F(l) 4.22"], "structure_Å": "I1 0.00 0.00 3.37; Si2 2.03 1.37 3.61; H3 2.03 1.97 4.97; H4 2.03 2.40 2.53; I5 4.05 0.00 3.38; F(l) 7.79 -1.19 2.93; F(l) -2.53 3.35 2.97"}, "doubts": ["Some of these results are doubtful; see the notes after them."], "notes_on_the_results": {"doubts": ["In rev-vdW-DF2 1 of 4 starts of SiH2I2* didn't stay as they were. The lowest of those bonded to a spectator, or changed or pushed off one, 0.19 eV below the given state, which may be short-lived."]}, "run_times": ["a search for a fragment's layers with the learned potential PET-MAD (144 atoms): 3,262 s on 16 vCPUs (AMD EPYC).", "anneals by molecular dynamics, and relaxations with a learned potential, and not DFT (116 atoms): 118 s on one shared H100.", "relaxations with a learned potential, and not DFT, 2 runs (116 to 121 atoms): 2 s each on one shared H100.", "rev-vdW-DF2 relaxation of a slab in our DFT code, 8 runs (116 to 121 atoms): 98 to 460 s each on 16 vCPUs (AMD EPYC, Intel Xeon).", "rev-vdW-DF2 single point on a slab in our DFT code, with a search for lower electronic states, 4 runs (116 to 121 atoms): 29 to 408 s each on 16 vCPUs (AMD EPYC).", "a search for a fragment's poses with the learned potential PET-MAD (113 atoms): 579 s on 16 vCPUs (AMD EPYC).", "a search for a fragment's poses among spectators with the learned potential PET-MAD (121 atoms): 396 s on 16 vCPUs (AMD EPYC).", "r²SCAN+rVV10 single point on a slab in our DFT code, with a search for lower electronic states, 2 runs (116 to 121 atoms): 179 to 368 s each on 16 vCPUs (AMD EPYC, Intel Xeon).", "optB88-vdW single point on a slab in our DFT code, with a search for lower electronic states, 2 runs (116 to 121 atoms): 71 to 109 s each on 16 vCPUs (AMD EPYC, Intel Xeon).", "RPBE single point on a slab in our DFT code, with a search for lower electronic states, 2 runs (116 to 121 atoms): 116 to 139 s each on 16 vCPUs (Intel Xeon).", "rev-vdW-DF2 force constants of an adsorbate by finite differences in our DFT code (121 atoms): 1,791 s on 16 vCPUs (Intel Xeon)."]}